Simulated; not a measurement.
{"series": "A molecule breaks one of a surface atom's bonds (the etchant: H₂O; the surface: Si₀.₅Ge₀.₅(100), with OH on each dimer's Si and H on its Ge, on alternate sides of the row; the site: 4; the bond: to *GeH (a dimer bond); the atom's end groups: (OH); the atom's bonds to the solid: 3)", "what_changes": "the proton's relay", "about": "These values are gathered from the members' own records, and the series may have further members that aren't given here. A pair of members is compared in the methods that have both. The methods disagree on it if two put it in opposite orders, each by more than any stated margin, and it's otherwise too close to tell if one is within that margin. Signs are counted likewise. A percentage is null where the mean size is within the margin. Agreement between methods doesn't show that they're right.", "quantities": [{"quantity": "the barrier from the lowest earlier minimum on the surface to the saddle, in eV", "methods_and_checks": ["Plane-wave PAW DFT on slabs in VASP 6.6.1, with no zero-point terms. A learned potential proposed the structures, r²SCAN+rVV10 converged them, and any other method is a single point on those. Where 17 saddles from the same search were set against experiments, mostly for small molecules on silicon and metals, r²SCAN+rVV10's energy from the gas was off by 0.38 eV on average (70% of their mean size), and too low in 16. Against seven measured activation energies of eliminations from silanes, halodisilanes and germanes in the gas, r²SCAN+rVV10 with zero-point terms was off by 0.18 eV on average (8%), and missed our mark on the changes between like reactions (0.28 eV off, or about 100% of their mean size). On those molecules ωB97M-V (7%) and CCSD(T) (5%) met our marks. The highest step of one atom's removal didn't predict the measured activation energies of eight whole etches of Si and SiO₂, and missed our mark. Three of those, all by halogens or their atoms, had a stage for which no path to a stable product was found, and the other five were off by 0.8 eV on average (about 80%). These checks, and any counts of repeated searches, are from calculations in our DFT code, another code. The quickest 26 of 28 steps that were searched afresh in both codes had the same sort of outcome, though in one a search found only a part of the path. Their r²SCAN+rVV10 barriers and other energies differed by a mean 0.018 eV (under 2%), and by at most 0.05 eV but for two reaction energies (0.13 and 0.28 eV), whose searches probably found different products. The other 2 weren't compared. RPBE has no dispersion term, so can put a state that dispersion binds, as it does a large adsorbed molecule, far too high. The methods' agreement is therefore also counted without it. A value “on a cluster” is a hybrid's on the slab, corrected to the named method on a cluster that is cut from it, and so isn't independent of that hybrid's."], "members": [{"member": "H₂O", "note": "Its own record lists a doubt.", "r²SCAN+rVV10": 1.07, "HSE06-D3(BJ)": 1.16, "rev-vdW-DF2": 1.04, "RPBE": 1.39, "ωB97M-V on a cluster": 1.13}, {"member": "none", "note": "Its own record lists a doubt.", "r²SCAN+rVV10": 1.35, "HSE06-D3(BJ)": 1.41, "rev-vdW-DF2": 1.3, "RPBE": 1.49}], "agreement": {"margin": 0.03, "all methods but RPBE and ωB97M-V on a cluster": {"on_each_member's_sign": {"agree": 2, "disagree": 0}, "on_each_pair's_order": {"agree": 1, "disagree": 0}}, "all methods": {"on_each_member's_sign": {"agree": 2, "disagree": 0}, "on_each_pair's_order": {"agree": 1, "disagree": 0}}, "HSE06-D3(BJ) against r²SCAN+rVV10": {"on_each_member's_sign": {"agree": 2, "disagree": 0}, "on_each_pair's_order": {"agree": 1, "disagree": 0}, "mean_difference": 0.075, "mean_absolute_difference_as_percent_of_the_mean_size": 6.2, "mean_absolute_difference_in_changes_between_members_as_percent_of_their_mean_size": 10.7}, "rev-vdW-DF2 against r²SCAN+rVV10": {"on_each_member's_sign": {"agree": 2, "disagree": 0}, "on_each_pair's_order": {"agree": 1, "disagree": 0}, "mean_difference": -0.04, "mean_absolute_difference_as_percent_of_the_mean_size": 3.3, "mean_absolute_difference_in_changes_between_members_as_percent_of_their_mean_size": 7.1}, "RPBE against r²SCAN+rVV10": {"on_each_member's_sign": {"agree": 2, "disagree": 0}, "on_each_pair's_order": {"agree": 1, "disagree": 0}, "mean_difference": 0.23, "mean_absolute_difference_as_percent_of_the_mean_size": 19.0, "mean_absolute_difference_in_changes_between_members_as_percent_of_their_mean_size": 64.3}}}, {"quantity": "the largest rise on the whole way from the reactants to the products, any desorption included, in eV", "methods_and_checks": ["Plane-wave PAW DFT on slabs in VASP 6.6.1, with no zero-point terms. A learned potential proposed the structures, r²SCAN+rVV10 converged them, and any other method is a single point on those. Where 17 saddles from the same search were set against experiments, mostly for small molecules on silicon and metals, r²SCAN+rVV10's energy from the gas was off by 0.38 eV on average (70% of their mean size), and too low in 16. Against seven measured activation energies of eliminations from silanes, halodisilanes and germanes in the gas, r²SCAN+rVV10 with zero-point terms was off by 0.18 eV on average (8%), and missed our mark on the changes between like reactions (0.28 eV off, or about 100% of their mean size). On those molecules ωB97M-V (7%) and CCSD(T) (5%) met our marks. The highest step of one atom's removal didn't predict the measured activation energies of eight whole etches of Si and SiO₂, and missed our mark. Three of those, all by halogens or their atoms, had a stage for which no path to a stable product was found, and the other five were off by 0.8 eV on average (about 80%). These checks, and any counts of repeated searches, are from calculations in our DFT code, another code. The quickest 26 of 28 steps that were searched afresh in both codes had the same sort of outcome, though in one a search found only a part of the path. Their r²SCAN+rVV10 barriers and other energies differed by a mean 0.018 eV (under 2%), and by at most 0.05 eV but for two reaction energies (0.13 and 0.28 eV), whose searches probably found different products. The other 2 weren't compared. RPBE has no dispersion term, so can put a state that dispersion binds, as it does a large adsorbed molecule, far too high. The methods' agreement is therefore also counted without it. A value “on a cluster” is a hybrid's on the slab, corrected to the named method on a cluster that is cut from it, and so isn't independent of that hybrid's."], "members": [{"member": "H₂O", "note": "Its own record lists a doubt.", "r²SCAN+rVV10": 1.07, "HSE06-D3(BJ)": 1.16, "rev-vdW-DF2": 1.04, "RPBE": 1.39, "ωB97M-V on a cluster": 1.13}, {"member": "none", "note": "Its own record lists a doubt.", "r²SCAN+rVV10": 1.35, "HSE06-D3(BJ)": 1.41, "rev-vdW-DF2": 1.3, "RPBE": 1.49}], "agreement": {"margin": 0.03, "all methods but RPBE and ωB97M-V on a cluster": {"on_each_member's_sign": {"agree": 2, "disagree": 0}, "on_each_pair's_order": {"agree": 1, "disagree": 0}}, "all methods": {"on_each_member's_sign": {"agree": 2, "disagree": 0}, "on_each_pair's_order": {"agree": 1, "disagree": 0}}, "HSE06-D3(BJ) against r²SCAN+rVV10": {"on_each_member's_sign": {"agree": 2, "disagree": 0}, "on_each_pair's_order": {"agree": 1, "disagree": 0}, "mean_difference": 0.075, "mean_absolute_difference_as_percent_of_the_mean_size": 6.2, "mean_absolute_difference_in_changes_between_members_as_percent_of_their_mean_size": 10.7}, "rev-vdW-DF2 against r²SCAN+rVV10": {"on_each_member's_sign": {"agree": 2, "disagree": 0}, "on_each_pair's_order": {"agree": 1, "disagree": 0}, "mean_difference": -0.04, "mean_absolute_difference_as_percent_of_the_mean_size": 3.3, "mean_absolute_difference_in_changes_between_members_as_percent_of_their_mean_size": 7.1}, "RPBE against r²SCAN+rVV10": {"on_each_member's_sign": {"agree": 2, "disagree": 0}, "on_each_pair's_order": {"agree": 1, "disagree": 0}, "mean_difference": 0.23, "mean_absolute_difference_as_percent_of_the_mean_size": 19.0, "mean_absolute_difference_in_changes_between_members_as_percent_of_their_mean_size": 64.3}}}, {"quantity": "the saddle's energy from the gas, in eV", "methods_and_checks": ["Plane-wave PAW DFT on slabs in VASP 6.6.1, with no zero-point terms. A learned potential proposed the structures, r²SCAN+rVV10 converged them, and any other method is a single point on those. Where 17 saddles from the same search were set against experiments, mostly for small molecules on silicon and metals, r²SCAN+rVV10's energy from the gas was off by 0.38 eV on average (70% of their mean size), and too low in 16. Against seven measured activation energies of eliminations from silanes, halodisilanes and germanes in the gas, r²SCAN+rVV10 with zero-point terms was off by 0.18 eV on average (8%), and missed our mark on the changes between like reactions (0.28 eV off, or about 100% of their mean size). On those molecules ωB97M-V (7%) and CCSD(T) (5%) met our marks. The highest step of one atom's removal didn't predict the measured activation energies of eight whole etches of Si and SiO₂, and missed our mark. Three of those, all by halogens or their atoms, had a stage for which no path to a stable product was found, and the other five were off by 0.8 eV on average (about 80%). These checks, and any counts of repeated searches, are from calculations in our DFT code, another code. The quickest 26 of 28 steps that were searched afresh in both codes had the same sort of outcome, though in one a search found only a part of the path. Their r²SCAN+rVV10 barriers and other energies differed by a mean 0.018 eV (under 2%), and by at most 0.05 eV but for two reaction energies (0.13 and 0.28 eV), whose searches probably found different products. The other 2 weren't compared. RPBE has no dispersion term, so can put a state that dispersion binds, as it does a large adsorbed molecule, far too high. The methods' agreement is therefore also counted without it. A value “on a cluster” is a hybrid's on the slab, corrected to the named method on a cluster that is cut from it, and so isn't independent of that hybrid's."], "members": [{"member": "H₂O", "note": "Its own record lists a doubt.", "r²SCAN+rVV10": -0.28, "HSE06-D3(BJ)": -0.1, "rev-vdW-DF2": -0.24, "RPBE": 0.83, "ωB97M-V on a cluster": -0.1}, {"member": "none", "note": "Its own record lists a doubt.", "r²SCAN+rVV10": 0.67, "HSE06-D3(BJ)": 0.79, "rev-vdW-DF2": 0.66, "RPBE": 1.23, "ωB97M-V on a cluster": 0.78}], "agreement": {"margin": 0.03, "all methods but RPBE and ωB97M-V on a cluster": {"on_each_member's_sign": {"agree": 2, "disagree": 0}, "on_each_pair's_order": {"agree": 1, "disagree": 0}}, "all methods": {"on_each_member's_sign": {"agree": 1, "disagree": 1}, "on_each_pair's_order": {"agree": 1, "disagree": 0}}, "HSE06-D3(BJ) against r²SCAN+rVV10": {"on_each_member's_sign": {"agree": 2, "disagree": 0}, "on_each_pair's_order": {"agree": 1, "disagree": 0}, "mean_difference": 0.15, "mean_absolute_difference_as_percent_of_the_mean_size": 31.6, "mean_absolute_difference_in_changes_between_members_as_percent_of_their_mean_size": 6.3}, "rev-vdW-DF2 against r²SCAN+rVV10": {"on_each_member's_sign": {"agree": 2, "disagree": 0}, "on_each_pair's_order": {"agree": 1, "disagree": 0}, "mean_difference": 0.015, "mean_absolute_difference_as_percent_of_the_mean_size": 5.3, "mean_absolute_difference_in_changes_between_members_as_percent_of_their_mean_size": 5.3}, "RPBE against r²SCAN+rVV10": {"on_each_member's_sign": {"agree": 1, "disagree": 1}, "on_each_pair's_order": {"agree": 1, "disagree": 0}, "mean_difference": 0.835, "mean_absolute_difference_as_percent_of_the_mean_size": 175.8, "mean_absolute_difference_in_changes_between_members_as_percent_of_their_mean_size": 57.9}, "ωB97M-V on a cluster against r²SCAN+rVV10": {"on_each_member's_sign": {"agree": 2, "disagree": 0}, "on_each_pair's_order": {"agree": 1, "disagree": 0}, "mean_difference": 0.145, "mean_absolute_difference_as_percent_of_the_mean_size": 30.5, "mean_absolute_difference_in_changes_between_members_as_percent_of_their_mean_size": 7.4}}}, {"quantity": "the adsorption energy, in eV", "methods_and_checks": ["Plane-wave PAW DFT on slabs in VASP 6.6.1, with no zero-point terms. A learned potential proposed the structures, r²SCAN+rVV10 converged them, and any other method is a single point on those. Where 17 saddles from the same search were set against experiments, mostly for small molecules on silicon and metals, r²SCAN+rVV10's energy from the gas was off by 0.38 eV on average (70% of their mean size), and too low in 16. Against seven measured activation energies of eliminations from silanes, halodisilanes and germanes in the gas, r²SCAN+rVV10 with zero-point terms was off by 0.18 eV on average (8%), and missed our mark on the changes between like reactions (0.28 eV off, or about 100% of their mean size). On those molecules ωB97M-V (7%) and CCSD(T) (5%) met our marks. The highest step of one atom's removal didn't predict the measured activation energies of eight whole etches of Si and SiO₂, and missed our mark. Three of those, all by halogens or their atoms, had a stage for which no path to a stable product was found, and the other five were off by 0.8 eV on average (about 80%). These checks, and any counts of repeated searches, are from calculations in our DFT code, another code. The quickest 26 of 28 steps that were searched afresh in both codes had the same sort of outcome, though in one a search found only a part of the path. Their r²SCAN+rVV10 barriers and other energies differed by a mean 0.018 eV (under 2%), and by at most 0.05 eV but for two reaction energies (0.13 and 0.28 eV), whose searches probably found different products. The other 2 weren't compared. RPBE has no dispersion term, so can put a state that dispersion binds, as it does a large adsorbed molecule, far too high. The methods' agreement is therefore also counted without it. A value “on a cluster” is a hybrid's on the slab, corrected to the named method on a cluster that is cut from it, and so isn't independent of that hybrid's."], "members": [{"member": "H₂O", "note": "Its own record lists a doubt.", "r²SCAN+rVV10": -1.35, "HSE06-D3(BJ)": -1.26, "rev-vdW-DF2": -1.28, "RPBE": -0.56, "ωB97M-V on a cluster": -1.23}, {"member": "none", "note": "Its own record lists a doubt.", "r²SCAN+rVV10": -0.67, "HSE06-D3(BJ)": -0.62, "rev-vdW-DF2": -0.64, "RPBE": -0.26}], "agreement": {"margin": 0.03, "all methods but RPBE and ωB97M-V on a cluster": {"on_each_member's_sign": {"agree": 2, "disagree": 0}, "on_each_pair's_order": {"agree": 1, "disagree": 0}}, "all methods": {"on_each_member's_sign": {"agree": 2, "disagree": 0}, "on_each_pair's_order": {"agree": 1, "disagree": 0}}, "HSE06-D3(BJ) against r²SCAN+rVV10": {"on_each_member's_sign": {"agree": 2, "disagree": 0}, "on_each_pair's_order": {"agree": 1, "disagree": 0}, "mean_difference": 0.07, "mean_absolute_difference_as_percent_of_the_mean_size": 6.9, "mean_absolute_difference_in_changes_between_members_as_percent_of_their_mean_size": 5.9}, "rev-vdW-DF2 against r²SCAN+rVV10": {"on_each_member's_sign": {"agree": 2, "disagree": 0}, "on_each_pair's_order": {"agree": 1, "disagree": 0}, "mean_difference": 0.05, "mean_absolute_difference_as_percent_of_the_mean_size": 5.0, "mean_absolute_difference_in_changes_between_members_as_percent_of_their_mean_size": 5.9}, "RPBE against r²SCAN+rVV10": {"on_each_member's_sign": {"agree": 2, "disagree": 0}, "on_each_pair's_order": {"agree": 1, "disagree": 0}, "mean_difference": 0.6, "mean_absolute_difference_as_percent_of_the_mean_size": 59.4, "mean_absolute_difference_in_changes_between_members_as_percent_of_their_mean_size": 55.9}}}, {"quantity": "the reaction energy, in eV", "methods_and_checks": ["Plane-wave PAW DFT on slabs in VASP 6.6.1, with no zero-point terms. A learned potential proposed the structures, r²SCAN+rVV10 converged them, and any other method is a single point on those. Where 17 saddles from the same search were set against experiments, mostly for small molecules on silicon and metals, r²SCAN+rVV10's energy from the gas was off by 0.38 eV on average (70% of their mean size), and too low in 16. Against seven measured activation energies of eliminations from silanes, halodisilanes and germanes in the gas, r²SCAN+rVV10 with zero-point terms was off by 0.18 eV on average (8%), and missed our mark on the changes between like reactions (0.28 eV off, or about 100% of their mean size). On those molecules ωB97M-V (7%) and CCSD(T) (5%) met our marks. The highest step of one atom's removal didn't predict the measured activation energies of eight whole etches of Si and SiO₂, and missed our mark. Three of those, all by halogens or their atoms, had a stage for which no path to a stable product was found, and the other five were off by 0.8 eV on average (about 80%). These checks, and any counts of repeated searches, are from calculations in our DFT code, another code. The quickest 26 of 28 steps that were searched afresh in both codes had the same sort of outcome, though in one a search found only a part of the path. Their r²SCAN+rVV10 barriers and other energies differed by a mean 0.018 eV (under 2%), and by at most 0.05 eV but for two reaction energies (0.13 and 0.28 eV), whose searches probably found different products. The other 2 weren't compared. RPBE has no dispersion term, so can put a state that dispersion binds, as it does a large adsorbed molecule, far too high. The methods' agreement is therefore also counted without it. A value “on a cluster” is a hybrid's on the slab, corrected to the named method on a cluster that is cut from it, and so isn't independent of that hybrid's. A relay comes back unchanged, so it can't change this energy. Any differences here only show which forms of the surface and the product each case's search found."], "members": [{"member": "H₂O", "note": "Its own record lists a doubt. It's to the lowest product found. The path's own is -1.01 eV in r²SCAN+rVV10.", "r²SCAN+rVV10": -1.07, "HSE06-D3(BJ)": -0.92, "rev-vdW-DF2": -0.91, "RPBE": -0.35}, {"member": "none", "note": "Its own record lists a doubt. It's to the lowest product found. The path's own is -0.98 eV in r²SCAN+rVV10.", "r²SCAN+rVV10": -1.07, "HSE06-D3(BJ)": -0.91, "rev-vdW-DF2": -0.92, "RPBE": -0.36}], "agreement": {"margin": 0.03, "all methods but RPBE": {"on_each_member's_sign": {"agree": 2, "disagree": 0}, "on_each_pair's_order": {"agree": 0, "disagree": 0, "too_close_to_tell": 1}}, "all methods": {"on_each_member's_sign": {"agree": 2, "disagree": 0}, "on_each_pair's_order": {"agree": 0, "disagree": 0, "too_close_to_tell": 1}}, "HSE06-D3(BJ) against r²SCAN+rVV10": {"on_each_member's_sign": {"agree": 2, "disagree": 0}, "on_each_pair's_order": {"agree": 0, "disagree": 0, "too_close_to_tell": 1}, "mean_difference": 0.155, "mean_absolute_difference_as_percent_of_the_mean_size": 14.5, "mean_absolute_difference_in_changes_between_members_as_percent_of_their_mean_size": null}, "rev-vdW-DF2 against r²SCAN+rVV10": {"on_each_member's_sign": {"agree": 2, "disagree": 0}, "on_each_pair's_order": {"agree": 0, "disagree": 0, "too_close_to_tell": 1}, "mean_difference": 0.155, "mean_absolute_difference_as_percent_of_the_mean_size": 14.5, "mean_absolute_difference_in_changes_between_members_as_percent_of_their_mean_size": null}, "RPBE against r²SCAN+rVV10": {"on_each_member's_sign": {"agree": 2, "disagree": 0}, "on_each_pair's_order": {"agree": 0, "disagree": 0, "too_close_to_tell": 1}, "mean_difference": 0.715, "mean_absolute_difference_as_percent_of_the_mean_size": 66.8, "mean_absolute_difference_in_changes_between_members_as_percent_of_their_mean_size": null}}}]}